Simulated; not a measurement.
{"formula": "MoNi14Rh", "space_group": "Amm2", "property": "relaxed structure and formation energy", "method": {"name": "r²SCAN", "program": "dft", "known_error": "On magnetic metals in our tests, it missed measured formation enthalpies by 0.08 eV per atom and volumes by 2% on average. Its competing phases and elements may have used any of our builds. Put on one zero, their energies agreed within 0.13 meV per atom in nine of ten, but about one magnetic run in fifty ended in another state."}, "notes": ["A learned potential took the relaxation's first steps, and DFT finished it. No distortion of lower symmetry was looked for, except any that an order of spins or orbitals brings, so the crystal may be unstable against one.", "The hull is built from a list of measured and predicted phases of these elements, in the same method. Most of those were relaxed by a learned potential and then loosely by DFT, which in a few left the potential's cell as it was.", "In our tests the cohesive energies of 22 transition metals missed by 0.4 eV per atom on average, and a compound carries its elements' errors in proportion.", "The states at the Fermi level are averaged over about 0.1 eV.", "A label such as Ni1 counts that element's sites, in the structure's order.", "The formation energy is relative to bcc Mo, ferromagnetic fcc Ni and fcc Rh.", "Our list of phases has no other structure of this formula, so none was compared.", "r²SCAN can give a metal moments that are too large, or that the real one lacks, and can choose the wrong order."], "structure": {"cell": {"a": 8.188, "b": 5.005, "c": 8.68}, "sites": [["Mo", "2a", 0, 0, 0], ["Ni", "2b", 0.5, 0, 0.1657], ["Ni", "2b", 0.5, 0, 0.6659], ["Ni", "4c", 0.2528, 0, 0.8319], ["Ni", "4c", 0.2541, 0, 0.331], ["Ni", "4d", 0, 0.2485, 0.7487], ["Ni", "4e", 0.5, 0.2492, 0.9157], ["Ni", "8f", 0.2563, 0.2482, 0.0835], ["Rh", "2a", 0, 0, 0.5]], "relaxed_in": "r²SCAN", "before_relaxation": {"source": "a calculated one from the Alexandria database", "space_group": "Amm2", "cell": {"a": 8.237, "b": 5.083, "c": 8.762}, "sites": [["Mo", "2a", 0, 0, 0], ["Ni", "2b", 0.5, 0, 0.1649], ["Ni", "2b", 0.5, 0, 0.6654], ["Ni", "4c", 0.2515, 0, 0.8326], ["Ni", "4c", 0.2544, 0, 0.3314], ["Ni", "4d", 0, 0.2497, 0.7489], ["Ni", "4e", 0.5, 0.2497, 0.9148], ["Ni", "8f", 0.2552, 0.2485, 0.0836], ["Rh", "2a", 0, 0, 0.4997]]}}, "values": {"formation_energy_eV_per_atom": 0.045, "energy_above_hull_meV_per_atom": 78, "cohesive_energy_eV_per_atom": 4.72, "band_gap_eV": 0.0, "states_at_fermi_level_per_eV_per_atom": 1.15, "unenhanced_sommerfeld_coefficient_mJ_per_K2_per_mol_of_atoms": 2.7, "density_g_per_cm3": 9.53, "volume_Å3_per_atom": 11.12, "magnetic_order": "ferromagnetic", "kind_of_order_is_decided_in_this_method": true, "net_moment_μB_per_formula_unit": 9.02, "dimensions_of_bonding": 3, "is_polar": true, "nearest_neighbours_Å": {"Ni–Ni": 2.46, "Ni–Rh": 2.49, "Mo–Ni": 2.5}, "neighbours": {"Mo": "10 Ni at 2.50 to 2.54 Å and 2 Rh at 2.50 Å [anticuboctahedron]", "Ni1, Ni2 and Ni6": "12 Ni at 2.46 to 2.51 Å [anticuboctahedron]", "Ni3": "11 Ni at 2.48 to 2.52 Å and 1 Mo at 2.53 Å [cuboctahedron]", "Ni4": "11 Ni at 2.47 to 2.53 Å and 1 Rh at 2.55 Å [cuboctahedron]", "Ni5": "8 Ni at 2.49 to 2.54 Å, 2 Rh at 2.49 and 2.52 Å and 2 Mo at 2.50 and 2.51 Å [anticuboctahedron]", "Ni7": "10 Ni at 2.46 to 2.54 Å, 1 Mo at 2.54 Å and 1 Rh at 2.55 Å [cuboctahedron]", "Rh": "10 Ni (2 at 2.49, 2 at 2.52 and 6 at 2.55 Å) and 2 Mo at 2.50 Å [anticuboctahedron]"}, "lowest_mixture_of_other_formulas": [{"formula": "Ni", "share_of_atoms": 0.75}, {"formula": "MoNi2Rh", "space_group": "Pnma", "share_of_atoms": 0.25, "formation_energy_eV_per_atom": -0.133, "structure_is_by_analogy": true}], "energy_above_that_mixture_meV_per_atom": 78}, "run_times": {"relaxation_and_ground_state": ["The learned potential PET-OMat, first guess at the structure, which DFT may not use (16 atoms): 9 s on 4 vCPUs (AMD EPYC).", "r²SCAN single point, 2 runs (16 atoms): 53 s (180 k-points, light settings) and 75 s (48 k-points, spin-polarised) on 4 vCPUs (Intel Xeon).", "r²SCAN single point, 16 runs (spin-polarised): from 22 s (16 atoms, 192 k-points, light settings) to 12 min (32 atoms, 648 k-points) on 16 vCPUs (Intel Xeon), summing to 25 min.", "r²SCAN relaxation, 3 runs (5 steps): from 54 s (16 atoms, 240 k-points) to 4.2 min (32 atoms, 120 k-points, spin-polarised) on 16 vCPUs (Intel Xeon), summing to 6.7 min.", "r²SCAN single point with band energies (16 atoms, 1,296 k-points, bands at 223 k-points, spin-polarised): 3.4 min on 16 vCPUs (Intel Xeon).", "Together these used 9.6 vCPU-hours."]}}